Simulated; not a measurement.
{"material": "amorphous Zr₀.₉Ti₀.₁O₂ on monolayer MoSe₂", "family": "amorphous insulators on monolayer channels", "design": {"channel": "MoSe2", "host": "Zr", "guest": "Ti", "share": 0.1, "nitrogen": 0}, "what": "one periodic stack of amorphous Zr₀.₉Ti₀.₁O₂ and monolayer MoSe₂, with two interfaces", "formula": "Mo12Ti4Zr36H8O84Se24", "method": "A stack is periodic, with one perfect trigonal prismatic sheet of 12 formula units between the two faces of a film of the insulator. The film was melted and quenched alone by the learned potential PET-MAD, with every mass set to 25 u, and four hydrogens on each face, which extra anions balance (two H₂O in an oxide). Restraints kept it within 21 Å, the anions apart, and each hydrogen on an anion near its face. That potential, with D3's dispersion, laid the sheet on the film and set the stack's height. Then r²SCAN+rVV10 relaxed its atoms for up to about eight steps at Γ, and r²SCAN at one other k-point lined up the sheet and the film's middle by the potentials at their atoms. The insulator's edges are medians over 6 cells of the glass alone, which PET-MAD quenched and r²SCAN relaxed. They are from PBE0 with 1/ε∞ of exact exchange, in one snapshot of PET-MAD's zero-point and 300 K vibrations. The sheet is cut from the 2H crystal, as r²SCAN+rVV10 relaxes that. Its edges are the free sheet's in HSE06, each moved as spin–orbit coupling moves r²SCAN's. The code is our DFT code, but for the crystal, the spin–orbit shifts and the glass's ε∞, which are VASP's.", "check_against_measurements": {"summary": "This method failed its check, against 20 barriers for holes by photoemission on MoS₂ and WS₂ of one or more layers. A change of insulator was 1.31 eV off (root mean square), where 0.5 was allowed and predicting no change gives 1.28. The values were 1.0 eV off, and the worst, one each of TiO₂ and ZnO, 2.5 eV. Three changes of channel on silica were 0.95 eV off, against 0.57. Six conduction edges by internal photoemission were from 0.4 eV too low to 1.4 eV too high. These figures are from before hydrogen was tethered to the anions in the melt. The channel's gap, which the barrier for electrons subtracts, is unchecked, as are the density, the permittivity and the bonds.", "properties": {}}, "caveats": ["The barriers rest on the dipoles of the film's faces, which the potential and the assumed amount of hydrogen set, and the standard errors leave that out. The potential feels no long-range field, and nothing keeps a film unpolarised. So a stack's barriers are for the film's middle, between faces whose own can differ by 2 eV. An insulator that is grown on a sheet may meet it quite differently, and its screening of the sheet's gap isn't included.", "A stack has a gap if r²SCAN gives it over 0.3 eV at its one k-point. The others are averaged in, and the mean is unsound if they are the majority.", "By our own rule, a cell is partly crystallised if its cations' strongest Bragg peak is over half a perfect crystal's. Glassy ones have 0.15 to 0.4 of it, and some lie between.", "The hybrid's gaps of these glasses can miss those of real films by about 2 eV either way. Silica's is 9.9 eV against a measured 8.9 (Afanas'ev and Stesmans, 2000).", "The quick quench leaves defects in some films, such as molecules of water, or silicon with under four anions."], "this_stack": {"electron_barrier_ev": 1.204, "hole_barrier_ev": 2.524, "r2scan_gap_at_one_k_point_ev": 1.64}, "mean_of_all_stacks": {"electron_barrier_ev": 1.371, "hole_barrier_ev": 2.355, "percent_with_a_gap": 100.0}, "partly_crystallised": false, "strongest_bragg_peak_of_the_cations": 0.322, "closest_pair_across_without_hydrogen": {"atoms": "Se–O", "angstrom": 3.13}, "hydrogens_on_no_anion": 0, "oxygens_with_two_or_more_hydrogens": 2, "quench_ps": 13.8, "structure_from_learned_potential": {"lattice_angstrom": [[11.46, 0.0, 0.0], [-5.73, 9.924, 0.0], [0.0, 0.0, 26.866]], "sites_fractional": [["Mo", 0.1648, 0.6552, 0.0617], ["Se", 0.8318, 0.3218, 0.9998], ["Se", 0.8302, 0.3215, 0.1229], ["Mo", 0.3309, 0.9881, 0.0608], ["Se", 0.9986, 0.655, 0.9997], ["Se", 0.9974, 0.6554, 0.1227], ["Mo", 0.1644, 0.1545, 0.0613], ["Se", 0.8315, 0.8221, 0.9992], ["Se", 0.8315, 0.8224, 0.1225], ["Mo", 0.3324, 0.4885, 0.0622], ["Se", 0.9981, 0.1553, 0.9997], ["Se", 0.9974, 0.154, 0.1229], ["Mo", 0.4983, 0.822, 0.0612], ["Se", 0.1652, 0.4873, 0.0015], ["Se", 0.1644, 0.4884, 0.1235], ["Mo", 0.4976, 0.3211, 0.0612], ["Se", 0.1644, 0.9886, 0.9995], ["Se", 0.1645, 0.988, 0.1225], ["Mo", 0.6652, 0.6568, 0.061], ["Se", 0.3313, 0.322, 0.0], ["Se", 0.3315, 0.3205, 0.1232], ["Mo", 0.8311, 0.988, 0.061], ["Se", 0.4973, 0.6548, 0.9998], ["Se", 0.4993, 0.6566, 0.1231], ["Mo", 0.6643, 0.1547, 0.0612], ["Se", 0.331, 0.8208, 0.9997], ["Se", 0.3317, 0.8227, 0.1227], ["Mo", 0.8316, 0.4885, 0.0611], ["Se", 0.498, 0.1549, 0.9994], ["Se", 0.4973, 0.1543, 0.1225], ["Mo", 0.9978, 0.8221, 0.061], ["Se", 0.6647, 0.4885, 0.9997], ["Se", 0.6645, 0.4899, 0.1219], ["Mo", 0.9974, 0.3209, 0.0618], ["Se", 0.6643, 0.9881, 0.9994], ["Se", 0.6647, 0.9887, 0.1227], ["Zr", 0.7377, 0.4033, 0.7001], ["O", 0.9731, 0.7723, 0.6972], ["O", 0.1588, 0.547, 0.8952], ["Zr", 0.9442, 0.7897, 0.6185], ["Zr", 0.7795, 0.9419, 0.7925], ["O", 0.1915, 0.8784, 0.5086], ["Zr", 0.855, 0.2042, 0.7214], ["Zr", 0.4314, 0.4466, 0.6819], ["O", 0.075, 0.3884, 0.4867], ["O", 0.2821, 0.4733, 0.5364], ["Zr", 0.4746, 0.2104, 0.478], ["O", 0.3904, 0.9394, 0.5879], ["Zr", 0.1402, 0.2247, 0.761], ["O", 0.2757, 0.0739, 0.4487], ["O", 0.8671, 0.8308, 0.3291], ["O", 0.0638, 0.299, 0.704], ["Zr", 0.7459, 0.4661, 0.4121], ["O", 0.0755, 0.9766, 0.5886], ["O", 0.5706, 0.3393, 0.545], ["O", 0.1253, 0.8043, 0.4177], ["O", 0.6283, 0.8131, 0.3221], ["O", 0.3501, 0.768, 0.4314], ["O", 0.2057, 0.6604, 0.7064], ["O", 0.7953, 0.1112, 0.6494], ["O", 0.4133, 0.3577, 0.4777], ["O", 0.6443, 0.8987, 0.8442], ["O", 0.053, 0.5112, 0.786], ["O", 0.3842, 0.7442, 0.5317], ["O", 0.1802, 0.2322, 0.5806], ["O", 0.7366, 0.3517, 0.3549], ["O", 0.1504, 0.9784, 0.3414], ["O", 0.207, 0.3573, 0.8152], ["O", 0.9114, 0.3965, 0.673], ["O", 0.4668, 0.5987, 0.3579], ["O", 0.1331, 0.0657, 0.7964], ["Zr", 0.4867, 0.1629, 0.5982], ["Zr", 0.6052, 0.1458, 0.3797], ["O", 0.9324, 0.1439, 0.7798], ["O", 0.2151, 0.8911, 0.7283], ["Zr", 0.7724, 0.695, 0.7183], ["O", 0.6443, 0.9905, 0.3987], ["O", 0.1304, 0.7911, 0.6266], ["O", 0.9826, 0.0574, 0.404], ["O", 0.3399, 0.1484, 0.5436], ["Zr", 0.2084, 0.1347, 0.646], ["O", 0.9192, 0.5009, 0.4499], ["O", 0.638, 0.1315, 0.5662], ["Zr", 0.0499, 0.6636, 0.7494], ["Ti", 0.2983, 0.9068, 0.4397], ["O", 0.2627, 0.6615, 0.617], ["O", 0.8015, 0.8292, 0.6605], ["Zr", 0.677, 0.7112, 0.4995], ["O", 0.4659, 0.0204, 0.4827], ["O", 0.6924, 0.9122, 0.5006], ["O", 0.8963, 0.2091, 0.4318], ["O", 0.7902, 0.5798, 0.6359], ["O", 0.6294, 0.7562, 0.7476], ["Zr", 0.5446, 0.9456, 0.5367], ["Zr", 0.9933, 0.8799, 0.3838], ["O", 0.226, 0.4487, 0.4183], ["Zr", 0.6079, 0.3294, 0.2914], ["O", 0.9214, 0.9757, 0.8594], ["Zr", 0.9895, 0.6984, 0.4755], ["Zr", 0.1364, 0.0249, 0.5143], ["Zr", 0.3127, 0.1377, 0.3625], ["O", 0.0779, 0.0445, 0.6991], ["O", 0.8352, 0.4075, 0.5512], ["O", 0.8436, 0.5633, 0.7449], ["Zr", 0.6913, 0.6695, 0.3428], ["O", 0.9697, 0.6816, 0.5547], ["O", 0.6087, 0.4884, 0.7119], ["Zr", 0.3843, 0.3648, 0.5529], ["O", 0.4701, 0.6267, 0.4568], ["O", 0.8974, 0.2081, 0.542], ["O", 0.4725, 0.8642, 0.6914], ["O", 0.8774, 0.8465, 0.7693], ["Zr", 0.1551, 0.4805, 0.6678], ["O", 0.6087, 0.5212, 0.3999], ["Zr", 0.8708, 0.3292, 0.4864], ["Zr", 0.5081, 0.7689, 0.3922], ["O", 0.7549, 0.5837, 0.4876], ["Ti", 0.0745, 0.9224, 0.755], ["Zr", 0.8289, 0.2723, 0.6054], ["O", 0.6598, 0.2868, 0.6367], ["O", 0.7266, 0.2626, 0.7434], ["O", 0.7085, 0.7966, 0.4183], ["O", 0.3144, 0.5077, 0.7236], ["O", 0.6544, 0.3212, 0.2212], ["O", 0.5202, 0.6658, 0.6625], ["O", 0.3071, 0.4614, 0.6293], ["O", 0.5016, 0.2571, 0.4033], ["Zr", 0.6695, 0.8955, 0.6657], ["Zr", 0.2035, 0.7562, 0.5627], ["O", 0.673, 0.5279, 0.2974], ["Zr", 0.2991, 0.8645, 0.6695], ["O", 0.4243, 0.3142, 0.6243], ["O", 0.3964, 0.8099, 0.3321], ["O", 0.34, 0.0672, 0.653], ["Zr", 0.407, 0.4457, 0.4094], ["Ti", 0.0887, 0.3089, 0.5482], ["O", 0.3921, 0.0016, 0.3826], ["O", 0.0509, 0.3868, 0.6011], ["O", 0.2941, 0.2675, 0.7091], ["Zr", 0.8004, 0.9988, 0.4361], ["O", 0.7879, 0.745, 0.5604], ["O", 0.6843, 0.2735, 0.4558], ["Zr", 0.1977, 0.5222, 0.8263], ["O", 0.5779, 0.1352, 0.3107], ["O", 0.4141, 0.2568, 0.3063], ["O", 0.1084, 0.1848, 0.4885], ["O", 0.3635, 0.6917, 0.8053], ["O", 0.239, 0.2557, 0.391], ["Zr", 0.4311, 0.7055, 0.7373], ["O", 0.5848, 0.8542, 0.5961], ["O", 0.5397, 0.5683, 0.5547], ["O", 0.971, 0.8776, 0.4732], ["O", 0.8699, 0.6667, 0.3977], ["Zr", 0.7484, 0.5252, 0.5637], ["Zr", 0.2642, 0.582, 0.4762], ["O", 0.0575, 0.7872, 0.7991], ["Ti", 0.0904, 0.2532, 0.4301], ["Zr", 0.4261, 0.6487, 0.5933], ["O", 0.1323, 0.6368, 0.5011], ["O", 0.7171, 0.0043, 0.7325], ["H", 0.6867, 0.3998, 0.2005], ["H", 0.3768, 0.881, 0.3427], ["H", 0.4556, 0.8436, 0.3036], ["H", 0.7091, 0.8981, 0.3166], ["H", 0.5479, 0.8414, 0.8455], ["H", 0.9257, 0.0289, 0.8878], ["H", 0.1106, 0.5878, 0.9098], ["H", 0.0133, 0.0127, 0.8456]]}, "structure_after_r2scan": {"lattice_angstrom": [[11.46, 0.0, 0.0], [-5.73, 9.924, 0.0], [0.0, 0.0, 26.866]], "sites_fractional": [["Mo", 0.2144, 0.6638, 0.0588], ["Se", 0.881, 0.3307, 0.9967], ["Se", 0.8803, 0.3306, 0.1207], ["Mo", 0.3806, 0.9971, 0.0586], ["Se", 0.0476, 0.6639, 0.997], ["Se", 0.0473, 0.6641, 0.1204], ["Mo", 0.2141, 0.1641, 0.0588], ["Se", 0.8807, 0.8312, 0.9966], ["Se", 0.8809, 0.8312, 0.1205], ["Mo", 0.3813, 0.4972, 0.0593], ["Se", 0.0475, 0.1645, 0.9969], ["Se", 0.0471, 0.1639, 0.1205], ["Mo", 0.5473, 0.8308, 0.0586], ["Se", 0.2155, 0.497, 0.9975], ["Se", 0.214, 0.4972, 0.1209], ["Mo", 0.5468, 0.33, 0.0587], ["Se", 0.2141, 0.9977, 0.9968], ["Se", 0.2139, 0.9971, 0.1205], ["Mo", 0.7143, 0.6651, 0.0585], ["Se", 0.3807, 0.3308, 0.9971], ["Se", 0.3808, 0.3299, 0.121], ["Mo", 0.8806, 0.9974, 0.0586], ["Se", 0.5468, 0.6637, 0.9968], ["Se", 0.5481, 0.6649, 0.1207], ["Mo", 0.714, 0.1643, 0.0586], ["Se", 0.3805, 0.8302, 0.9967], ["Se", 0.3809, 0.8308, 0.1205], ["Mo", 0.8809, 0.4971, 0.0586], ["Se", 0.5471, 0.1639, 0.9967], ["Se", 0.547, 0.1633, 0.1206], ["Mo", 0.0472, 0.831, 0.0586], ["Se", 0.7137, 0.4972, 0.9969], ["Se", 0.7142, 0.4983, 0.1199], ["Mo", 0.0473, 0.3309, 0.0589], ["Se", 0.7139, 0.9975, 0.9967], ["Se", 0.7139, 0.9976, 0.1204], ["Zr", 0.728, 0.4024, 0.6955], ["O", 0.956, 0.7676, 0.6997], ["O", 0.0998, 0.5059, 0.8929], ["Zr", 0.9259, 0.7808, 0.6197], ["Zr", 0.7588, 0.9367, 0.7923], ["O", 0.1782, 0.8791, 0.5086], ["Zr", 0.8402, 0.1971, 0.7178], ["Zr", 0.4131, 0.4408, 0.6811], ["O", 0.0545, 0.3773, 0.4762], ["O", 0.2497, 0.4625, 0.5333], ["Zr", 0.4577, 0.2161, 0.477], ["O", 0.3724, 0.9323, 0.5904], ["Zr", 0.1205, 0.2139, 0.7601], ["O", 0.2643, 0.0795, 0.4483], ["O", 0.8701, 0.8406, 0.3316], ["O", 0.0471, 0.2809, 0.6988], ["Zr", 0.7283, 0.4761, 0.4118], ["O", 0.0586, 0.969, 0.5903], ["O", 0.5539, 0.3404, 0.5436], ["O", 0.1176, 0.8133, 0.4186], ["O", 0.6288, 0.8247, 0.3282], ["O", 0.332, 0.7719, 0.4306], ["O", 0.1918, 0.656, 0.7037], ["O", 0.7753, 0.1002, 0.6465], ["O", 0.3768, 0.3485, 0.4812], ["O", 0.6188, 0.9048, 0.84], ["O", 0.0285, 0.4899, 0.7777], ["O", 0.3603, 0.7395, 0.5314], ["O", 0.1591, 0.2158, 0.5731], ["O", 0.7486, 0.3482, 0.364], ["O", 0.1565, 0.9922, 0.3433], ["O", 0.1858, 0.3473, 0.8137], ["O", 0.9023, 0.3899, 0.6694], ["O", 0.477, 0.6038, 0.3609], ["O", 0.1119, 0.057, 0.7975], ["Zr", 0.4698, 0.1577, 0.5971], ["Zr", 0.6385, 0.1488, 0.3877], ["O", 0.9143, 0.1388, 0.7779], ["O", 0.1997, 0.8871, 0.7305], ["Zr", 0.7546, 0.6875, 0.7211], ["O", 0.6249, 0.972, 0.4116], ["O", 0.1157, 0.7856, 0.63], ["O", 0.9683, 0.0691, 0.4012], ["O", 0.3285, 0.1454, 0.5441], ["Zr", 0.1879, 0.1291, 0.647], ["O", 0.9078, 0.5054, 0.4436], ["O", 0.6208, 0.123, 0.5653], ["Zr", 0.0338, 0.6558, 0.747], ["Ti", 0.2931, 0.9156, 0.4424], ["O", 0.2254, 0.6324, 0.6122], ["O", 0.7764, 0.8113, 0.6615], ["Zr", 0.6568, 0.6923, 0.4955], ["O", 0.4462, 0.0206, 0.4876], ["O", 0.6733, 0.8937, 0.5061], ["O", 0.8359, 0.1932, 0.4259], ["O", 0.7911, 0.5713, 0.637], ["O", 0.6051, 0.7476, 0.747], ["Zr", 0.5268, 0.9357, 0.537], ["Zr", 0.9985, 0.8984, 0.3863], ["O", 0.2257, 0.4537, 0.415], ["Zr", 0.6307, 0.3279, 0.3005], ["O", 0.8971, 0.9748, 0.8605], ["Zr", 0.9783, 0.7004, 0.4755], ["Zr", 0.1259, 0.03, 0.5174], ["Zr", 0.3239, 0.1502, 0.362], ["O", 0.0611, 0.0346, 0.7001], ["O", 0.8279, 0.4024, 0.5482], ["O", 0.8263, 0.5541, 0.7445], ["Zr", 0.699, 0.6916, 0.3568], ["O", 0.9655, 0.6834, 0.5562], ["O", 0.5945, 0.4842, 0.7077], ["Zr", 0.366, 0.3637, 0.5559], ["O", 0.4518, 0.6369, 0.4578], ["O", 0.8748, 0.1966, 0.532], ["O", 0.4543, 0.8597, 0.6934], ["O", 0.856, 0.8374, 0.7723], ["Zr", 0.1298, 0.4665, 0.665], ["O", 0.6093, 0.5614, 0.4286], ["Zr", 0.8575, 0.3356, 0.4808], ["Zr", 0.4948, 0.7715, 0.3948], ["O", 0.7609, 0.5772, 0.4911], ["Ti", 0.0558, 0.9118, 0.7576], ["Zr", 0.8104, 0.256, 0.6006], ["O", 0.6509, 0.2903, 0.6307], ["O", 0.7089, 0.2541, 0.7366], ["O", 0.7093, 0.8093, 0.4222], ["O", 0.2882, 0.496, 0.7202], ["O", 0.7144, 0.3827, 0.2353], ["O", 0.4912, 0.6575, 0.6622], ["O", 0.2921, 0.4462, 0.6245], ["O", 0.4906, 0.3095, 0.4054], ["Zr", 0.6456, 0.881, 0.6664], ["Zr", 0.1825, 0.7517, 0.5639], ["O", 0.6726, 0.5103, 0.3358], ["Zr", 0.286, 0.8684, 0.6711], ["O", 0.4089, 0.3066, 0.6247], ["O", 0.3961, 0.8251, 0.3326], ["O", 0.3218, 0.0654, 0.6532], ["Zr", 0.4066, 0.4495, 0.4126], ["Ti", 0.0709, 0.2992, 0.541], ["O", 0.4146, 0.0368, 0.3907], ["O", 0.028, 0.357, 0.5981], ["O", 0.2782, 0.2613, 0.7094], ["Zr", 0.7997, 0.0045, 0.4478], ["O", 0.7651, 0.7192, 0.5621], ["O", 0.66, 0.2757, 0.4555], ["Zr", 0.1618, 0.5027, 0.8256], ["O", 0.6067, 0.1378, 0.317], ["O", 0.4317, 0.2455, 0.3036], ["O", 0.0778, 0.1721, 0.4842], ["O", 0.327, 0.6734, 0.8045], ["O", 0.2323, 0.2572, 0.3875], ["Zr", 0.4013, 0.6933, 0.7372], ["O", 0.5586, 0.8458, 0.5977], ["O", 0.5102, 0.5679, 0.551], ["O", 0.9618, 0.8902, 0.4742], ["O", 0.8612, 0.6855, 0.4028], ["Zr", 0.7399, 0.5149, 0.565], ["Zr", 0.2442, 0.5798, 0.4743], ["O", 0.0384, 0.7723, 0.7993], ["Ti", 0.0905, 0.2536, 0.4241], ["Zr", 0.4022, 0.6421, 0.5919], ["O", 0.1105, 0.6292, 0.5006], ["O", 0.7048, 0.9973, 0.7301], ["H", 0.7187, 0.4329, 0.2059], ["H", 0.3815, 0.8993, 0.3424], ["H", 0.4564, 0.8557, 0.3043], ["H", 0.7054, 0.9129, 0.3219], ["H", 0.526, 0.8459, 0.8486], ["H", 0.9023, 0.0306, 0.8882], ["H", 0.0576, 0.5452, 0.912], ["H", 0.9892, 0.0076, 0.8478]]}, "definitions": "The barrier for holes is the channel's valence edge less the insulator's, and that for electrons is the insulator's conduction edge less the channel's. By our own rule, the glass's valence edge passes over one filled level for every 20 anions, which in oxides usually puts it 0.2 to 0.7 eV under the highest, and with nitrogen can put it further. Its conduction edge passes over up to as many empty levels that are spread over fewer than ten atoms.", "run_times": ["r²SCAN and HSE06 on the channel in our DFT code, 2 runs (3 to 12 atoms): 10 to 58 s each on 16 vCPUs (AMD EPYC).", "melt, quench and vibrations of the glass with PET-MAD, 6 runs (99 atoms): 1,673 to 2,534 s each on 4 vCPUs (AMD EPYC, Intel Xeon).", "r²SCAN relaxation of the glass in our DFT code, 6 runs (99 atoms): 88 to 442 s each on 16 vCPUs (AMD EPYC, Intel Xeon).", "levels of the glass in our DFT code, once with HSE06 and twice with dielectric-dependent PBE0, 6 runs (99 atoms): 208 to 513 s each on 16 vCPUs (AMD EPYC, Intel Xeon).", "melt and quench of the film with PET-MAD, 16 runs (132 atoms): 1,542 to 2,679 s each on 4 vCPUs (AMD EPYC).", "relaxation of the sheet on the film with PET-MAD and D3, 16 runs (168 atoms): 608 to 863 s each on 4 vCPUs (AMD EPYC).", "r²SCAN+rVV10 relaxation of the stack in our DFT code, 16 runs (168 atoms): 90 to 227 s each on 16 vCPUs (AMD EPYC, Intel Xeon)."]}